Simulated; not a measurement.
{"formula": "RbRa2Fe2F9", "space_group": "P1", "property": "band gap", "method": {"name": "HSE06, without phonons or spin–orbit coupling, but for the values that name the coupling", "program": "dft", "known_error": "In our tests on 44 magnetic insulators of 3d metals, HSE06 missed the measured gap, mostly an edge of absorption, by 0.7 eV on average, and was usually too wide."}, "notes": ["The least direct gap is taken within one spin.", "Excitations within a partly filled d shell can absorb light far below this gap.", "That is with the moments along c, and is only an estimate, since a magnet's band edges may be other states in the two methods.", "Coordinates of k are in the reciprocal axes of the conventional cell.", "The remaining notes are on the crystal's structure and ground state.", "Nearly all the compounds of Ra from which the hull is built are copies of like elements' compounds, so a missing competing phase is likelier than usual.", "r²SCAN+U can choose the wrong magnetic order, or give one to a crystal that really has none.", "With a U, an order of the d orbitals can distort a crystal far more than it really does."], "structure": {"cell": {"a": 5.922, "b": 5.986, "c": 7.873, "alpha": 90.47, "beta": 112.05, "gamma": 119.06}, "sites": [["Rb", "1a", 0, 0, 0], ["Ra", "1a", 0.425, 0.2154, 0.6424], ["Ra", "1a", 0.8406, 0.4212, 0.2643], ["Fe", "1a", 0.2156, 0.6122, 0.8264], ["Fe", "1a", 0.6412, 0.822, 0.4649], ["F", "1a", 0.3846, 0.9389, 0.3226], ["F", "1a", 0.3858, 0.4315, 0.3284], ["F", "1a", 0.3872, 0.7019, 0.6297], ["F", "1a", 0.485, 0.4841, 0.9577], ["F", "1a", 0.4868, 0.0011, 0.9564], ["F", "1a", 0.898, 0.9368, 0.3276], ["F", "1a", 0.9157, 0.725, 0.6454], ["F", "1a", 0.924, 0.2265, 0.6293], ["F", "1a", 0.9686, 0.4786, 0.957]], "relaxed_in": "r²SCAN+U (U = 2.5 eV on Fe)", "starting_structure": "a guess, made by putting other elements into another crystal's structure, with its cell estimated from like compounds, by learned potentials and a fit to DFT's volumes"}, "values": {"band_gap_eV": 3.96, "gap_type": "indirect", "valence_top_at": "zone-boundary point k = (0, 0.5, 0)", "conduction_bottom_at": "Γ", "least_direct_gap_eV": 4.0, "least_direct_gap_at": "Γ", "band_gap_with_spin_orbit_eV": 3.96, "sizes_of_the_largest_moments_within_atomic_spheres_μB": {"Fe": 3.41}}, "ground_state": {"method": "r²SCAN+U", "program": "dft", "energy_above_hull_meV_per_atom": 6, "band_gap_eV": 3.4, "band_gap_with_spin_orbit_eV": 3.41, "magnetic_order": "ferrimagnetic"}, "notes_on_the_results": {"notes": ["Both edges belong to the spin of the negative moments.", "Spin–orbit coupling doesn't change the gap in r²SCAN+U on this structure, and so is taken not to change HSE06's.", "The remaining notes are on the crystal's structure and ground state.", "The crystal's structure is within 0.1 Å of space group Cm.", "The crystal's relaxation began in space group R3m with 14 atoms in the primitive cell, and didn't keep that symmetry.", "Its opposed Fe moments are equal, as in an antiferromagnet, and it counts as ferrimagnetic only because no symmetry relates their sites."]}, "run_times": {"this_property": ["HSE06 single point with band energies (14 atoms, 36 k-points, bands at 6 k-points, spin-polarised): 78 s on 32 vCPUs (Intel Xeon)."]}}